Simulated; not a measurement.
{"formula": "AgNiTe", "space_group": "F-43m", "property": "plasma frequency and Fermi velocity", "method": {"name": "r²SCAN", "program": "The DFT code and BoltzTraP2 26.3.1", "known_error": "In our tests on 28 metals, its plasma frequencies missed the measured ones by 13% in the median and were mostly too high, most of all in the magnets Fe and FeSn, at 1.7 and 2.6 times the measured."}, "notes": ["BoltzTraP2 interpolated the bands from 120 irreducible k-points. The sums over the Fermi surface are at 300 K, without spin–orbit coupling. The plasma frequency is Drude's, unscreened. All electrons are taken to have one mean free path λ, which isn't calculated. Correlations that make electrons heavier are left out."], "values": {"plasma_frequency_eV": 5.07, "rms_fermi_velocity_1e5_m_per_s": 5.66, "resistivity_times_mean_free_path_1e-16_ohm_m2": 11.1}, "structure": {"cell": {"a": 6.103}, "sites": [["Ag", "4a", 0, 0, 0], ["Ni", "4c", 0.25, 0.25, 0.25], ["Te", "4b", 0.5, 0.5, 0.5]], "relaxed_in": "r²SCAN", "starting_structure": "a calculated one from the Open Quantum Materials Database"}, "ground_state": {"method": "r²SCAN", "program": "dft", "energy_above_hull_meV_per_atom": 111, "magnetic_order": "none"}, "notes_on_the_results": {"notes": ["On their own k-mesh, these sums have 0.58 states per eV and atom at the Fermi level."]}, "run_times": {"this_property": ["r²SCAN single point with band energies, 3 runs (3 atoms, 9×9×9 k-mesh): from 7 s (bands at 120 k-points) to 12 s (bands at 320 k-points) on 4 vCPUs, summing to 27 s.", "BoltzTraP2, band interpolation and Boltzmann transport, 2 runs (3 atoms, 3 bands): 5 s (56 irreducible k-points) and 6 s (120 irreducible k-points) on 4 vCPUs (AMD EPYC).", "Together these used 2.5 vCPU-minutes."]}}